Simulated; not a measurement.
{"formula": "Bi2S3", "space_group": "Pnma", "property": "band gap's change with temperature", "method": {"name": "the non-adiabatic theory of Allen, Heine and Cardona, with r²SCAN's electrons and harmonic phonons from displaced atoms in a supercell", "program": "VASP 6.6.1, with our DFT code for the Born charges and the electronic permittivity; UPET 0.3.1 for the learned potentials; phonopy 4.13.0 to test the phonons; and our own scripts for the force constants, the longest polar waves and Fröhlich's estimate", "known_error": "In our tests on tetrahedral group IV, III–V and II–VI semiconductors, 12 slopes near 300 K were typically 12% off measurement, mostly too gentle, and 15 zero-point shifts 40% off (most against the values in Miglio et al., arXiv:2011.12765), mostly too large in size, but other crystals may err far more: in LiH the method missed nearly all of the gap's measured fall from 0 to 300 K."}, "notes": ["Any expansion would have been doubtful here, as the learned potential that gives it has no dispersion, which layers, chains and molecules need.", "The phonons were calculated in one supercell, of 60 atoms and with one wave vector for its electrons, and interpolated to a mesh of 8×18×8, with a correction for longer polar waves.", "A broadening of the levels by 20 meV leaves the polar phonons' part of the slope unsure by about 20%, and usually too steep.", "With Bi, spin–orbit coupling can change an edge and its shift.", "Each shift, and each change of the cell, is from the static crystal, whose atoms are at rest. A band edge's shift is positive upward in energy. The edges' wave vectors are the ground state's, and a real or warm crystal may order its valleys otherwise. Excitons, spin–orbit coupling and the phonons' anharmonicity are left out.", "The vibrations are calculated without rVV10, in the cell that was relaxed with it.", "In our tests on layered HfS₂ and MoSe₂, the gap's fall from 0 to 300 K at a fixed lattice was a fifth and a half of the measured one (PMC9502516 and PMC8978178), and the expansion made both misses larger.", "Fröhlich's binding, αħω, is what the field of the polar phonons alone would give a carrier at its band edge, and is only for comparison. Its mass is the square of the mean of √m over directions and over the edge's bands, a polar phonon's energy from the edge.", "A band edge's k is in the reciprocal vectors of the cell that is given.", "The remaining notes are on the crystal's structure and ground state.", "Without spin–orbit coupling, the gap in r²SCAN+rVV10 of a compound of Pb, Bi or Po can be far wider than the real one, as it is in PbTe and Bi₂Te₃.", "With spin–orbit coupling a gap in r²SCAN+rVV10 is usually too narrow, so it needn't be nearer the real one than the gap without."], "caution": "Some of these results are doubtful; see the notes after them.", "values": {"slope_at_300_K_meV_per_K": null, "zero_point_shift_meV": null, "shift_at_300_K_meV": null}, "structure": {"cell": {"a": 11.361, "b": 3.987, "c": 11.076}, "sites": [["Bi", "4c", 0.0133, 0.25, 0.1743], ["Bi", "4c", 0.3393, 0.25, 0.9672], ["S", "4c", 0.0491, 0.25, 0.6286], ["S", "4c", 0.2141, 0.25, 0.3067], ["S", "4c", 0.3784, 0.25, 0.5572]], "relaxed_in": "r²SCAN+rVV10", "starting_structure": "a measured one from the Crystallography Open Database"}, "measured": ["The measured band gap is about 1.3 eV, at an unstated temperature, taken here to be of the form with space group Pnma (quoted by Fortulan et al., ACS Applied Energy Materials, 2022).", "A measured gap includes the effects of vibrations and of spin–orbit coupling, which usually narrow it, and an optical one is lower again by the exciton's binding. Where the gap is indirect, a value that isn't said to be direct or indirect may be the lowest direct gap."], "ground_state": {"method": "r²SCAN+rVV10", "program": "our DFT code", "energy_above_hull_meV_per_atom": 0, "band_gap_eV": 1.6, "band_gap_with_spin_orbit_eV": 1.13, "magnetic_order": "none"}, "notes_on_the_results": {"notes": ["No value is given.", "In r²SCAN a phonon branch is imaginary or nearly so between the wave vectors that were calculated.", "Either the crystal is close to a distortion or the interpolation fails, and harmonic averages can't be trusted.", "The run's numbers follow all the same, and may be far off.", "At a fixed lattice, zero-point motion moves the valence edge (at a point near k = (0.33, 0, 0)) by +61 meV and the conduction edge (at Γ) by −43, and so the gap by −105.", "At 300 K these are +128, −84 and −212 meV.", "For comparison, the long-range field of polar phonons alone would bind a hole by 53 meV (α = 1.9, with ⟨√m⟩² = 1.6 electron masses), and an electron by 37 meV (α = 1.4, with ⟨√m⟩² = 0.8 electron masses).", "That is Fröhlich's αħω, with ε∞ = 11.9, ε₀ = 65.7 and a mean polar phonon of 27 meV.", "The phonons' mean energy is 19 meV.", "The atoms' root mean square displacements along one axis at 0 and 300 K are, in pm: S 5.5 and 12.3; Bi 3.9 and 13.6.", "The thermal expansion is left out, since in the learned potential PET-OMAD, which relaxes the structure in place of DFT, some modes change so steeply with strain that the approximation fails by 300 K, as it does near a soft mode or in a very anharmonic crystal.", "Taken at face value it gives a mean linear coefficient of 17.0 × 10⁻⁶/K.", "Without the expansion there are no totals.", "At a fixed lattice, the gap changes by −0.496 meV/K near 300 K.", "None of these shifts is settled.", "Halving that mesh moves the shifts at 0 and 300 K by 11 and 5 meV, and the slope by 0.08 meV/K.", "Some phonons come out imaginary or next to zero from the interpolation, and the imaginary ones are left out.", "A second run, in a wider supercell, could outlast the 20 hours that a run is given here.", "In VASP's runs for the vibrations, the gap between the wave vectors of the ground state's edges is 1.65 eV before any shift.", "The modes that slide and bend the layers are therefore rough, and so is the slope, which they feed.", "The remaining notes are on the crystal's structure and ground state.", "Only estimates put some other structures of this formula higher, so one may still be lower. They rest partly on a stored DFT result in ABINIT's r²SCAN, shifted by a fit to the scale of our DFT code's r²SCAN+rVV10, and partly on a structure that a learned potential relaxed, and DFT didn't."]}, "run_times": {"this_property": ["Our DFT code, r²SCAN single point (20 atoms, 32 k-points): 16 s on 4 vCPUs (AMD EPYC).", "Our DFT code, r²SCAN DFPT permittivity and Born charges with their ground state (20 atoms, 32 k-points, 108-point k-mesh for the density and further k-points of its own for the field's response): 3.1 min on 16 vCPUs (AMD EPYC).", "The learned potential PET-OMAD, relaxation, and quasi-harmonic phonons in supercells (20-atom unit cell): 2.9 min on 4 vCPUs (Intel Xeon).", "Our DFT code, r²SCAN+rVV10 single point with band energies, 3 runs (20 atoms, 20 k-points, bands at 7 k-points): 15 to 16 s each on 4 vCPUs (AMD EPYC), summing to 46 s.", "Our DFT code, r²SCAN+rVV10 single point with band energies (20 atoms, 20 k-points, bands at 15 k-points): 9 s on 16 vCPUs (AMD EPYC)."]}}